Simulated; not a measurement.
{"material": "amorphous Si₇₅Al₁₃Ta₁₂ oxide", "family": "silicate, aluminate and oxynitride glasses", "design": {"Al": 13, "Mg": 0, "Sr": 0, "La": 0, "Y": 0, "Sc": 0, "Ta": 12, "Ti": 0, "nitrogen": 0}, "nominal_atomic_percent": {"Si": 25.04, "Al": 4.34, "Ta": 4.01, "O": 66.61}, "method": "A learned potential (a NEP fitted to r²SCAN) cooled 16 melts of about 401 atoms from 3938 K at 7 K/ps in LAMMPS. Anions were kept from pairing in the melts, and any percentage of N in the name is of the anions. The densities and neighbours are the potential's, at 300 K, over the 16 that stayed amorphous. The mean coordination counts the anions around a cation, which lie within 2.4 Å of Al, 2.1 Å of Si and 2.6 Å of Ta. The neighbours are counted in the same way. The rest are means over small cells, which the potential quenched faster. r²SCAN in the DFT code relaxed the atoms without spin, in a cell whose volume the potential had set, and HSE06 was run on the result. A gap lies between a cell's highest filled and lowest empty levels at Γ, so tail and defect states count. The formation energy is from the elements' crystals and O₂ and N₂ molecules, with no correction. The quench is many orders of magnitude faster than any real melt's, and the glass has no hydrogen or pores, so a deposited film may be denser or lighter. This composition may crystallise or unmix when it is really melted.", "check_against_measurements": {"summary": "This method's density was compared with 56 measurements on bulk silicate, aluminate and oxynitride glasses, of which 23 were new after the potential's last refit. It was 4% low on average and 11% low at worst, in the only glass with Ta, and a change between two glasses was off by 3.7% (root mean square). Only one glass had Ti, and every one with nitrogen also had Mg, Sr, Sc, Y or La. The number density is the same quantity over the known mean mass, so it has the same errors. No deposited film was compared, and nor was any gap, formation energy or coordination number.", "properties": {"density": {"bar": "met", "least_change_taken_as_resolved": "8%"}, "number density": {"bar": "met", "least_change_taken_as_resolved": "8%"}}}, "density_g_per_cm3": {"mean": 2.803, "standard_error": 0.017}, "atoms_per_nm3": {"mean": 64.643, "standard_error": 0.341}, "mean_coordination": {"mean": 4.117, "standard_error": 0.008}, "formation_energy_ev_per_atom": {"mean": -2.911, "standard_error": 0.004}, "r2scan_gap_ev": {"mean": 3.752, "standard_error": 0.235}, "hse06_gap_ev": {"mean": 4.959, "standard_error": 0.243}, "each_glass_density_g_per_cm3": [2.884, 2.785, 2.873, 2.824, 2.81, 2.817, 2.681, 2.91, 2.834, 2.783, 2.856, 2.742, 2.768, 2.691, 2.855, 2.743], "neighbours": {"Al": {"O": {"number": 4.05, "distance_angstrom": 1.78}}, "Si": {"O": {"number": 4.001, "distance_angstrom": 1.626}}, "Ta": {"O": {"number": 4.911, "distance_angstrom": 1.944}}}, "small_cells": {"asked": 6, "relaxed": 6, "with_hse06": 6, "whose_relaxation_ended_early": 0, "with_crystalline_order": 0}, "run_times": ["a learned potential's quench at 7 K/ps in LAMMPS, 4 melts to a run, 4 runs (399 to 401 atoms): 3,500 to 3,933 s each on 4 vCPUs (AMD EPYC).", "a learned potential's quench of 6 small cells in LAMMPS (78 atoms): 215 s on 4 vCPUs (AMD EPYC).", "r²SCAN relaxation, 6 runs (78 to 83 atoms): 43 to 97 s each on 16 vCPUs (AMD EPYC, Intel Xeon).", "r²SCAN single point, 6 runs (78 to 83 atoms): 6 to 18 s each on 16 vCPUs (AMD EPYC, Intel Xeon).", "HSE06 single point, 6 runs (78 to 83 atoms): 14 to 48 s each on 16 vCPUs (AMD EPYC, Intel Xeon)."]}